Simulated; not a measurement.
{"formula": "Fr2NaNpCl6", "space_group": "Fm-3m", "property": "Mössbauer parameters", "of": {"nucleus": "237Np"}, "method": {"name": "r²SCAN", "program": "dft", "known_error": "In our tests its isomer shifts missed 6 measured ones by 6 mm/s on average, of a range of 92."}, "notes": ["The parameters are for atoms at rest. They are calculated with harder PAW data than usual. Velocities are for the γ ray of 59.54 keV. They are calculated without the U, on the structure and in the magnetic order that r²SCAN+U gave. The coupling is eQVzz, for the ground level's tabulated quadrupole moment Q of +3886 mb (Stone, IAEA, INDC(NDS)-0833, 2021).", "The isomer shift is against NpAl₂, from the density at the nucleus by a straight line that is fitted to the measured shifts of 6 sites. So few sites, of which only one is in a metal, make the known error itself unsure. The one of Np(VI) was missed by 16 mm/s when it was left out of the fit. We haven't compared this nucleus's calculated couplings with measured ones.", "Spin–orbit coupling is left out, which can move the gradients at and beside Np. In our tests it moved some heavy elements' by next to nothing, and Bi's in Bi₂Se₃ by over half.", "The gradients are those of the magnetic state, whose order, uneven filling of the orbitals or slight distortion can give a site a gradient or an asymmetry that the structure's symmetry forbids.", "The remaining notes are on the crystal's structure and ground state.", "Nearly all the compounds of Fr from which the hull is built are copies of like elements' compounds, so a missing competing phase is likelier than usual.", "The ground state's moments on neptunium are the spins alone, without the orbital moments that spin–orbit coupling brings. The real moments on neptunium, and their order, may be quite different, or they may vanish.", "With spin–orbit coupling a gap in r²SCAN+U is usually too narrow, so it needn't be nearer the real one than the gap without.", "r²SCAN+U can choose the wrong magnetic order, or give one to a crystal that really has none."], "caution": "The crystal's structure or ground state is in some doubt; see the notes after the results.", "values": {"sites": {"Np": {"isomer_shift_mm_per_s": 29, "quadrupole_coupling_mm_per_s": null}}}, "structure": {"cell": {"a": 10.998}, "sites": [["Fr", "8c", 0.25, 0.25, 0.25], ["Na", "4a", 0, 0, 0], ["Np", "4b", 0.5, 0.5, 0.5], ["Cl", "24e", 0.2509, 0, 0]], "relaxed_in": "r²SCAN+U (U = 1 eV on Np)", "starting_structure": "a guess, made by putting other elements into another crystal's structure, with its cell estimated from like compounds, by learned potentials and a fit to DFT's volumes"}, "ground_state": {"method": "r²SCAN+U", "program": "dft", "energy_above_hull_meV_per_atom": 0, "magnetic_order": "ferromagnetic", "kind_of_order_is_decided_in_this_method": false}, "notes_on_the_results": {"notes": ["At Np the calculation gives a quadrupole coupling eQVzz of −14.37 mm/s, from Vzz = −7.34 along ⟨111⟩ and η = 0, with Vzz in 10²¹ V/m².", "No quadrupole coupling is given as a value, since the f shell may be partly filled, and this calculation can't be relied on for which of its orbitals are filled.", "No hyperfine field is given, since at Np it usually comes mostly from the 5f electrons' orbital moment, which needs spin–orbit coupling.", "The structure's symmetry would allow no gradient at Np, but the ordered orbitals break that symmetry.", "The remaining notes are on the crystal's structure and ground state.", "The magnetic order is undecided, since the lowest states are too close to rank with confidence. The spins lie 7.8 Å or more apart and hardly couple, so they would be paramagnetic at all but the lowest temperatures.", "An order of the f orbitals strains the crystal by up to 0.6% and shifts atoms by up to 0.02 Å, which is averaged out in the structure that is given.", "The electrons with a U may settle in several states, and this is the lowest that a search found in this cell."]}, "run_times": {"this_property": ["r²SCAN single point, 2 runs (10 atoms, spin-polarised): 38 s (3×3×3 k-mesh) and 89 s (5×5×5 k-mesh) on 4 vCPUs (Intel Xeon).", "r²SCAN single point with electric field gradients (10 atoms, 5×5×5 k-mesh, spin-polarised, 800 eV cutoff): 46 s on 16 vCPUs (Intel Xeon).", "Together these used 21 vCPU-minutes."]}}